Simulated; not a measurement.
{"formula": "CuNiMnS4", "space_group": "Imma", "property": "magnetic moments under pressure", "method": {"name": "r²SCAN, from cells of slightly less and more volume with the shape and atoms relaxed, at 0 K", "program": "dft", "known_error": "In our tests of r²SCAN on three strongly magnetic metals, the net moment's fall with pressure was within 12% of the measured one in two of them, but three times too small in YFe₂, and in 29 crystals whose d ln m/d ln V was 1 or more, another meta-GGA found no magnetic order in half, and typically differed by a factor of two in the rest."}, "notes": ["The remaining notes are on the crystal's structure and ground state.", "Without a U, r²SCAN can turn an insulating sulfide or selenide with moments into a metal, as r²SCAN did GaV₄S₈ in our tests, though most such metals had no gap in HSE06 either.", "r²SCAN can give a metal moments that are too large, or that the real one lacks, and can choose the wrong order."], "structure": {"cell": {"a": 6.83, "b": 6.876, "c": 9.62}, "sites": [["Cu", "4e", 0, 0.25, 0.6225], ["Ni", "4a", 0, 0, 0], ["Mn", "4c", 0.25, 0.25, 0.25], ["S", "8h", 0, 0.0171, 0.2404], ["S", "8i", 0.2295, 0.25, 0.0094]], "relaxed_in": "r²SCAN", "starting_structure": "a calculated one from the Alexandria database"}, "values": {"log_moment_slope_with_log_volume": 1.33, "hydrostatic_bulk_modulus_GPa": 95.7}, "ground_state": {"method": "r²SCAN", "program": "dft", "energy_above_hull_meV_per_atom": 2, "magnetic_order": "ferrimagnetic"}, "notes_on_the_results": {"notes": ["With 2% less and more volume (steps of 0.02 in ln V), and the shape and atoms relaxed, in the same magnetic order, the pressure changes by +2.01 and −1.82 GPa, which is a bulk modulus of 95.7 GPa. Each 1% of volume changes a by 0.37%, b by 0.30% and c by 0.33%.", "The integral of the spin density's size, which is 0.65 μB per atom, changes by −2.63% when squeezed and by +2.69% when stretched, so d ln m/d ln V is 1.33. The net moment changes by −0.004 and +0.015 μB per formula unit."]}, "run_times": {"this_property": ["r²SCAN relaxation in a fixed cell, 6 runs (14 atoms, 384 k-points, spin-polarised): from 23 s to 73 s (both of those: 4 steps) on 16 vCPUs, summing to 4.7 min."]}}